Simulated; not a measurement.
{"formula": "BaMg4In2", "space_group": "R-3m", "property": "electric field gradients and quadrupole couplings", "method": {"name": "r²SCAN", "program": "dft", "known_error": "In our tests on 74 crystals, 83 quadrupole couplings of various elements lay typically 10% from the measured ones, and within 25% four times in five, though small ones can be far off."}, "notes": ["The gradients are for atoms at rest. Vzz is the tensor's principal value of largest size. A coupling is the size of eQVzz/h, for the isotope's tabulated quadrupole moment Q (Stone, IAEA, INDC(NDS)-0833, 2021). A site's number counts its element's sites in the structure's order.", "Spin–orbit coupling is left out, which can move the gradients at and beside In. In our tests it moved some heavy elements' by next to nothing, and Bi's in Bi₂Se₃ by over half."], "caution": "Some of these results are doubtful; see the notes after them.", "values": {"sites": {"Ba": {"Vzz_1e21_V_per_m2": -1.98, "asymmetry": 0.0, "isotope": "137Ba", "quadrupole_coupling_size_MHz": 11.3, "highest_NQR_line_MHz": 5.66}, "Mg1": {"Vzz_1e21_V_per_m2": -0.31, "asymmetry": 0.0, "isotope": "25Mg", "quadrupole_coupling_size_MHz": 1.48, "highest_NQR_line_MHz": 0.444}, "Mg2": {"Vzz_1e21_V_per_m2": 1.63, "asymmetry": 0.0, "isotope": "25Mg", "quadrupole_coupling_size_MHz": 7.84, "highest_NQR_line_MHz": 2.35}, "In": {"Vzz_1e21_V_per_m2": 1.64, "asymmetry": 0.0, "Vzz_axis": "along c (towards a neighbouring Mg)", "isotope": "115In", "quadrupole_coupling_size_MHz": 30.5, "highest_NQR_line_MHz": 5.09}}}, "structure": {"cell": {"a": 4.95, "c": 27.879}, "sites": [["Ba", "3a", 0, 0, 0], ["Mg", "6c", 0, 0, 0.1411], ["Mg", "6c", 0, 0, 0.436], ["In", "6c", 0, 0, 0.2497]], "relaxed_in": "r²SCAN", "starting_structure": "a calculated one from the Alexandria database"}, "ground_state": {"method": "r²SCAN", "program": "dft", "energy_above_hull_meV_per_atom": 18, "magnetic_order": "none"}, "notes_on_the_results": {"notes": ["By Löwdin's projections, In's p orbital along the axis of Vzz holds 1.15 electrons, and the two across it 1.16 each on average. These counts move charge from anions to cations, so they compare only between sites with like neighbours, and to about 0.03 electron. In our tests an imbalance of under 0.2 electron followed the gradient poorly.", "At Ba, Mg1 and Mg2, a coarser mesh of k-points may change the gradient by up to a quarter, or by 0.04 × 10²¹ V/m² where it is small."]}, "run_times": {"this_property": ["r²SCAN single point with electric field gradients, 2 runs (7 atoms): 8 s (1,323 k-points) and 12 s (2,646 k-points) on 16 vCPUs (AMD EPYC).", "r²SCAN single point (7 atoms, 500 k-points): 21 s on 4 vCPUs (AMD EPYC).", "Together these used 6.7 vCPU-minutes."]}}